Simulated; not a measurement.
{"formula": "EuSbO2I", "space_group": "Cmcm", "property": "effective masses", "method": {"name": "r²SCAN without spin–orbit coupling or phonons, as the bare bands' conductivity masses, averaged over each edge's carriers at 300 K", "program": "The DFT code and BoltzTraP2 26.3.1", "known_error": "We have no test on magnets or on bands as narrow as its holes', whose masses depend strongly on the functional, and whose real carriers often hop as small polarons."}, "notes": ["A carrier's mass is the harmonic mean over directions.", "The distance to the next band is the least at one k-point, among the states within 0.1 eV of the edge.", "A density-of-states mass is that of one band with both spins which would hold as many carriers.", "The moments are held in their order, which a real crystal may have lost at 300 K. Another order, even of nearly the same energy, can halve or double a heavy mass.", "Values are capped at 50 mₑ. A heavier mass is only rough, and the interpolation's noise can make it far too light.", "r²SCAN puts europium's filled 4f states too high, so the holes here may be theirs where a real crystal's aren't.", "Coordinates of k are in the reciprocal axes of the conventional cell.", "The remaining notes are on the crystal's structure and ground state.", "r²SCAN can make the volume of a compound of divalent Eu 5% too small.", "r²SCAN puts europium's filled 4f states too high, so the real gap may be much wider than r²SCAN's.", "The ground state's two gaps alone don't show whether spin–orbit coupling has inverted the bands.", "With spin–orbit coupling a gap in r²SCAN is usually too narrow, unless the bands are inverted, so it needn't be nearer the real one than the gap without.", "r²SCAN can choose the wrong magnetic order, or give one to a crystal that really has none."], "caution": "Some of these results are doubtful; see the notes after them.", "structure": {"cell": {"a": 5.788, "b": 13.616, "c": 5.554}, "sites": [["Eu", "4c", 0, 0.1003, 0.25], ["Sb", "4c", 0, 0.4313, 0.25], ["O", "8e", 0.2768, 0, 0], ["I", "4c", 0, 0.7555, 0.25]], "relaxed_in": "r²SCAN", "starting_structure": "a calculated one, made by putting other elements into a structure from the Materials Project or the Crystallography Open Database and relaxing it with the learned potential PET-OMat"}, "values": {"electron_mass_mₑ": 0.63, "electron_masses_by_direction_mₑ": {"along c": 0.44, "along a": 0.54, "along b": 1.5}, "electron_density_of_states_mass_mₑ": 0.87, "effective_density_of_conduction_states_at_300_K_per_cm3": 2e+19, "conduction_bottom_at": "near k = (0, 0.54, 0)", "distance_to_the_next_conduction_band_of_its_spin_eV": 0.06, "distance_to_the_conduction_bottom_of_the_other_spin_eV": 0.09, "hole_mass_mₑ": "over 50", "hole_masses_by_direction_mₑ": {"along c": "over 50", "along a": "over 50", "along b": "over 50"}, "hole_density_of_states_mass_mₑ": 40, "effective_density_of_valence_states_at_300_K_per_cm3": 6.4e+21, "valence_top_at": "near k = (0.27, 0, 0)", "distance_to_the_next_valence_band_of_its_spin_eV": 0.0, "distance_to_the_valence_top_of_the_other_spin_eV": 2.68}, "ground_state": {"method": "r²SCAN", "program": "dft", "energy_above_hull_meV_per_atom": 0, "magnetic_order": "ferromagnetic"}, "notes_on_the_results": {"notes": ["Spin–orbit coupling, which is left out, takes much of r²SCAN's gap, so the real masses may be far from these, and even several times lighter.", "The valence band comes within 0.02 eV of its top at a point near k = (0, 0.54, 0) too.", "Holes, whose edge lies at a point near k = (0.27, 0, 0): 130 mₑ along c, 180 along a and 190 along b, with a harmonic mean of 170. Their band comes within 0.02 eV of that edge at a point near k = (0, 0.54, 0), where the gap counts as direct. Their density-of-states mass, that of one band with both spins which would hold as many carriers as all their valleys do, is 40.1 mₑ. At the edge's own wavevector, the next band of its spin lies 0.03 eV lower. Among the states within 0.1 eV of the edge, that vertical distance falls to zero. The other spin's edge lies about 2.68 eV lower.", "HSE06 puts the conduction bottom near k = (0.16, 0, 0), so the electrons' masses may differ from these.", "HSE06 puts the valence top at zone-boundary point k = (0, 0, 0.5), so the holes' masses may differ from these.", "The gap of these bands, 0.40 eV, is well under HSE06's, 2.18, so their edges may be other states than the real ones, or have other shapes.", "The remaining notes are on the crystal's structure and ground state.", "Going by its formulas, the lowest mixture of competing phases holds more trivalent Eu than the crystal does. r²SCAN binds that ion too weakly, and so puts the crystal too low against that mixture."]}, "run_times": {"this_property": ["r²SCAN single point with band energies, 7 runs (10 atoms, 240 k-points, spin-polarised): from 12 s (bands at 2 k-points) to 33 s (bands at 320 k-points) on 16 vCPUs (AMD EPYC), summing to 2.5 min.", "BoltzTraP2, band interpolation and Boltzmann transport (10 atoms, 18 bands, 631 irreducible k-points): 32 s on 4 vCPUs (AMD EPYC).", "Together these used 42 vCPU-minutes."]}}